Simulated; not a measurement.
{"formula": "PdUSe3", "space_group": "Pnma", "property": "plasma frequency and Fermi velocity", "method": {"name": "r²SCAN", "program": "The DFT code and BoltzTraP2 26.3.1", "known_error": "In our tests on 28 metals, its plasma frequencies missed the measured ones by 13% in the median and were mostly too high, most of all in the magnets Fe and FeSn, at 1.7 and 2.6 times the measured."}, "notes": ["BoltzTraP2 interpolated the bands from 576 irreducible k-points. The sums over the Fermi surface are at 300 K, without spin–orbit coupling. The plasma frequency is Drude's, unscreened. All electrons are taken to have one mean free path λ, which isn't calculated. Correlations that make electrons heavier are left out.", "In reality an actinide's 5f bands are much changed by spin–orbit coupling and by correlation, which are left out, so these figures are only a rough guide wherever those bands reach the Fermi level.", "These are the figures of the magnetic order that is given, and can change much with that order.", "The remaining notes are on the crystal's structure and ground state.", "A partly filled 5f shell has several states in r²SCAN, and a calculation can end in one that is up to 0.1 eV per atom above the lowest, with another gap and another ranking of the magnetic orders.", "The ground state's moments on uranium are the spins alone, without the orbital moments that spin–orbit coupling brings. The real moments on uranium, and their order, may be quite different, or they may vanish.", "r²SCAN puts the filled 5f levels of uranium too high and the empty ones too low, which can close a gap, and then makes its magnetic order unreliable.", "r²SCAN can give a metal moments that are too large, or that the real one lacks, and can choose the wrong order."], "caution": "Some of these results are doubtful; see the notes after them.", "structure": {"cell": {"a": 8.106, "b": 8.776, "c": 6.373}, "sites": [["Pd", "4a", 0, 0, 0], ["U", "4c", 0.1316, 0.25, 0.4348], ["Se", "4c", 0.4362, 0.25, 0.6666], ["Se", "8d", 0.1541, 0.5564, 0.6712]], "relaxed_in": "r²SCAN", "starting_structure": "a measured one from the Crystallography Open Database"}, "values": {"plasma_frequency_eV": 0.35, "rms_fermi_velocity_1e5_m_per_s": 1.49, "resistivity_times_mean_free_path_1e-16_ohm_m2": 658, "lowest_plasma_frequency_eV": 0.28, "highest_plasma_frequency_eV": 0.38, "resistivity_times_mean_free_path_along_best_axis_1e-16_ohm_m2": 556, "resistivity_times_mean_free_path_along_worst_axis_1e-16_ohm_m2": 956, "spin_polarisation_of_current_percent": 22}, "ground_state": {"method": "r²SCAN", "program": "dft", "energy_above_hull_meV_per_atom": 4, "magnetic_order": "ferromagnetic", "kind_of_order_is_decided_in_this_method": false}, "notes_on_the_results": {"notes": ["The plasma frequency is 0.38 eV along c, 0.37 along a and 0.28 along b, with a root mean square of 0.35.", "The resistivity times λ is 556 × 10⁻¹⁶ Ω m² along a, 584 along c and 956 along b, with a harmonic mean of 658.", "The mean plasma frequency is 0.27 eV for the majority spin and 0.22 eV for the minority spin, which add in squares. In these sums the two spins have 0.04 and 0.01 states per eV and atom, with root-mean-square velocities of 1.33 and 1.96 × 10⁵ m/s. With one relaxation time, the current's spin polarisation is 22%, in favour of the majority spin.", "In this method it has few carriers, whose number rests on a slight overlap of the bands, so these figures are only rough.", "The remaining notes are on the crystal's structure and ground state.", "The magnetic order is undecided, since the lowest states are too close to rank with confidence.", "The ground state's bands, in r²SCAN, touch or overlap only slightly, and that functional can close a real gap."]}, "run_times": {"this_property": ["r²SCAN single point with band energies, 8 runs (20 atoms, 192 k-points, spin-polarised): from 66 s (bands at 39 k-points) to 3.0 min (bands at 320 k-points) on 16 vCPUs (AMD EPYC), summing to 16 min.", "BoltzTraP2, band interpolation and Boltzmann transport, 4 runs (20 atoms, 15 bands): from 3 s (39 irreducible k-points) to 5 s (576 irreducible k-points) on 4 vCPUs (AMD EPYC), summing to 16 s.", "Together these used 4.4 vCPU-hours."]}}